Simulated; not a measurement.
{"formula": "PdIn6Bi2", "space_group": "P-62m", "property": "relaxed structure and formation energy", "method": {"name": "r²SCAN+rVV10", "program": "dft"}, "notes": ["A learned potential took the relaxation's first steps, and DFT finished it. No distortion of lower symmetry was looked for, except any that an order of spins or orbitals brings, so the crystal may be unstable against one.", "The values with spin–orbit coupling rest on a further run, with no atom moved. All the others leave it out.", "The hull is built from a list of measured and predicted phases of these elements, in the same method. Most of those were relaxed by a learned potential and then loosely by DFT, which in a few left the potential's cell as it was.", "In our tests the cohesive energies of 22 transition metals missed by 0.4 eV per atom on average, and a compound carries its elements' errors in proportion.", "Without spin–orbit coupling, which lowers free atoms of Tl, Pb, Bi and Po, the cohesive energy is too high.", "The states at the Fermi level are averaged over about 0.1 eV.", "A label such as In1 counts that element's sites, in the structure's order.", "The formation energy is relative to fcc Pd (ferromagnetic in r²SCAN+rVV10, unlike the real metal; the moments lower that metal by about 10 meV per Pd atom), fcc In and rhombohedral Bi.", "Our list of phases has no other structure of this formula, so none was compared."], "caution": "Some of these results are doubtful; see the notes after them.", "structure": {"cell": {"a": 7.977, "c": 4.259}, "sites": [["Pd", "1a", 0, 0, 0], ["In", "3f", 0.3622, 0, 0], ["In", "3g", 0.7651, 0, 0.5], ["Bi", "2d", "1/3", "2/3", 0.5]], "relaxed_in": "r²SCAN+rVV10", "before_relaxation": {"source": "a calculated one from the Alexandria database", "space_group": "P-62m", "cell": {"a": 8.101, "c": 4.316}, "sites": [["Pd", "1a", 0, 0, 0], ["In", "3f", 0.3645, 0, 0], ["In", "3g", 0.7644, 0, 0.5], ["Bi", "2d", "1/3", "2/3", 0.5]]}}, "values": {"formation_energy_eV_per_atom": -0.115, "energy_above_hull_meV_per_atom": 72, "cohesive_energy_eV_per_atom": 2.94, "band_gap_eV": 0.0, "states_at_fermi_level_per_eV_per_atom": 0.39, "unenhanced_sommerfeld_coefficient_mJ_per_K2_per_mol_of_atoms": 0.93, "density_g_per_cm3": 8.58, "volume_Å3_per_atom": 26.08, "magnetic_order": "none", "formation_energy_with_spin_orbit_eV_per_atom": -0.108, "band_gap_with_spin_orbit_eV": 0.0, "states_at_fermi_level_with_spin_orbit_per_eV_per_atom": 0.37, "dimensions_of_bonding": 3, "is_polar": false, "nearest_neighbours_Å": {"Pd–In": 2.84, "In–Bi": 3.13}, "neighbours": {"Pd": "9 In (6 at 2.84 and 3 at 2.89 Å) [tricapped trigonal prism]", "In1": "1 Pd at 2.89 Å, 4 In at 3.31 Å and 4 Bi at 3.32 Å", "In2": "2 Pd at 2.84 Å (97° apart), 2 Bi at 3.13 Å and 6 In (2 at 3.25 and 4 at 3.31 Å)", "Bi": "9 In (3 at 3.13 and 6 at 3.32 Å)"}, "lowest_mixture_of_other_formulas": [{"formula": "InBi", "space_group": "F-43m", "share_of_atoms": 0.444, "formation_energy_eV_per_atom": -0.04, "structure_is_from": "the Materials Project"}, {"formula": "Pd3In7", "space_group": "Im-3m", "share_of_atoms": 0.37, "formation_energy_eV_per_atom": -0.459, "structure_is_from": "the Materials Project"}, {"formula": "In", "share_of_atoms": 0.185}], "energy_above_that_mixture_meV_per_atom": 72}, "notes_on_the_results": {"notes": ["In a separate calculation of its elastic constants at 0 K, a strain lowered the structure's energy, so it came out mechanically unstable. These values are for it undistorted.", "The InBi in the mixture lies 13 meV per atom below a measured form, which is in space group P4/nmm (COD 9008957).", "No lower state came from starting with parallel or opposed spins."], "on_the_method": {"known_error": "On compounds with a large volume per atom in our tests, it missed measured formation enthalpies by 0.06 eV per atom and volumes by 1.7% on average. Its competing phases and elements may have used any of our builds. Put on one zero, their energies agreed within 0.13 meV per atom in nine of ten, but about one magnetic run in fifty ended in another state."}}, "run_times": {"relaxation_and_ground_state": ["The learned potential PET-MAD, first guess at the structure, which DFT may not use (9 atoms): 12 s on 4 vCPUs (AMD EPYC).", "r²SCAN+rVV10 single point, 7 runs (9 atoms): from 13 s (200 k-points, light settings) to 26 s (588 k-points) on 4 vCPUs (AMD EPYC), summing to 2.0 min.", "r²SCAN+rVV10 single point, 3 runs (18 atoms, spin-polarised, light settings): from 14 s (100 k-points) to 33 s (144 k-points) on 16 vCPUs (AMD EPYC), summing to 62 s.", "r²SCAN+rVV10 relaxation, 2 runs (9 atoms, 5 steps): 10 s (225 k-points) and 17 s (588 k-points) on 16 vCPUs (AMD EPYC).", "r²SCAN+rVV10 single point with band energies (9 atoms, 225 k-points, bands at 120 k-points): 14 s on 16 vCPUs (AMD EPYC).", "r²SCAN+rVV10 single point with density of states (9 atoms, 112 k-points, 896-point k-mesh for the density of states): 9 s on 16 vCPUs (AMD EPYC).", "r²SCAN+rVV10+SOC single point with density of states (9 atoms, 112 k-points, 896-point k-mesh for the density of states): 24 s on 16 vCPUs (AMD EPYC).", "Together these used 45 vCPU-minutes."]}}